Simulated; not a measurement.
{"formula": "Cu5Ag", "space_group": "Cmmm", "property": "optical response and colour of a metal", "method": {"name": "r²SCAN", "program": "dft", "known_error": "In our tests on 21 metals, its reflectance near 633 nm missed the measured one by 4 percentage points in the median, but by 19 to 28 in copper, TiN and AuAl₂, and in an earlier test by 38 in VN."}, "notes": ["The spectrum is that of independent particles, without local fields or spin–orbit coupling. The free electrons' damping isn't calculated, but taken as 0.1 eV. The transitions between bands are smeared by 0.1 eV, and their lifetimes, which would smooth peaks and dips, are left out.", "A reflectance is a flat surface's at normal incidence, and the colour is that of its mirror reflection in daylight. They and ε are means over polarisations. The film is free-standing and has that mean ε, and the sunlight is AM1.5G. The sphere is far smaller than the wavelength, and a value for a range is a mean over photon energy.", "r²SCAN puts the filled d bands of Cu too high, so any transitions from them begin too low, in a true metal by some tenths of an eV.", "The lowest plasmon is taken as the first energy at which ε₁ rises through zero with an ε₂ under 2, or under 5 if that zero is sharp."], "values": {"unscreened_plasma_energy_of_free_electrons_eV": 8.81, "least_unscreened_plasma_energy_over_polarisations_eV": 8.71, "polarisation_of_plasmon_and_onset": "none, as they are those of the mean ε", "lowest_plasmon_eV": null, "interband_onset_eV": null, "reflectance_percent": {"450 nm": 57, "550 nm": 67, "633 nm": 72, "650 nm": 75}, "permittivity_at_633_nm": {"ε1": -10, "ε2": 7.2}, "interband_ε2": {"0.5 eV": 10, "0.75 eV": 2.7, "1 eV": 1.1, "1.25 eV": 0.51, "1.5 eV": 0.3, "2 eV": 6.7, "3 eV": 6.3, "5 eV": 5.9}, "plasmonic_quality_−ε1/ε2_at_633_nm": 1.4, "colour_CIELAB": {"L*": 85, "a*": 1, "b*": 9, "C*": 9}, "sunlight_absorbed_by_an_opaque_piece_percent": 19, "daylight_through_a_10_nm_film_percent": 42, "width_of_hyperbolic_range_eV": 0.0, "absorption_of_a_small_sphere_in_water_um2_per_um3": {"400 to 700 nm": 30, "700 to 1350 nm": 0.88}, "mean_interband_ε2_from_800_to_2500_nm": 2.0}, "structure": {"cell": {"a": 3.687, "b": 10.983, "c": 3.687}, "sites": [["Cu", "2a", 0, 0, 0], ["Cu", "4i", 0, 0.3276, 0], ["Cu", "4j", 0, 0.1725, 0.5], ["Ag", "2c", 0.5, 0, 0.5]], "relaxed_in": "r²SCAN", "starting_structure": "a calculated one from the Open Quantum Materials Database"}, "ground_state": {"method": "r²SCAN", "program": "dft", "energy_above_hull_meV_per_atom": 72, "magnetic_order": "none"}, "notes_on_the_results": {"notes": ["The free electrons' plasma energy is 8.81 eV (8.7 along a, 8.8 along b and 8.9 along c). The mean ε₁ first rises through zero at 9.18 eV, but with an ε₂ of 2.0 that is too damped to count as a plasmon. With such a loss a zero counts only if its width is under a fifth of its energy, and this one's width is more than that energy. The mean ε has no plasmon up to 23 eV.", "Up to 8 eV, the mean ε₂ of the transitions between bands has local peaks of 7.2 at 2.2 eV and 7.0 at 4.6 eV. It is already over 1 at 0.3 eV, the lowest energy that is looked at, so no onset is given. But it falls under 1 higher up. Counting only energies below 5 eV, it stays there longest from 1.03 eV, and that stretch ends at 1.69 eV.", "Between 0.5 and 5 eV, a small sphere of it in water absorbs with its most prominent peak at 3.88 eV, where its cross-section for each volume is 68 μm² per μm³ and ε is −1.6 + 5.3i. By 5 eV that cross-section has risen further, to 87. The sphere's plasmon needs ε₁ near −3.5 and a small ε₂."]}, "run_times": {"this_property": ["r²SCAN single point with independent-particle optics (6 atoms, 768 k-points, 85 bands, k·p interpolation between the k-points): 2.0 min on 4 vCPUs (Intel Xeon)."]}}